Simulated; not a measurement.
{"formula": "C16H18ClNO2", "space_group": "P2_1", "property": "refractive index and optical absorption", "method": {"name": "r²SCAN+rVV10 by independent particles, moved to HSE06's gap, without excitons, local fields, phonons or spin–orbit coupling", "program": "dft", "known_error": "In our tests on three crystals of molecules or rare-gas atoms the refractive index was 6 to 9% too high, partly because their relaxed cells are denser than the measured ones."}, "notes": ["Local fields, which are strong in a molecule or a molecular ion, would lower the index most along its bonds, and can halve the birefringence, though they hardly changed a carbonate's.", "The onsets rest on HSE06's gap, which is too narrow in such crystals, and leave out excitons, which lower a real edge and so take back much of that error, or reverse it. In our two tests, that gap lay 0.3 and 0.4 eV above the measured edge of absorption.", "Coordinates of k are in the reciprocal axes of the conventional cell.", "The remaining notes are on the crystal's structure and ground state.", "In a crystal of molecules, the gap in r²SCAN+rVV10 was typically 35 to 45% narrower than by G₀W₀ in our tests."], "structure": {"cell": {"a": 8.845, "b": 5.913, "c": 13.637, "beta": 100.17}, "sites": [["C", "2a", 0.0043, 0, 0.2832], ["C", "2a", 0.0374, 0.6455, 0.7968], ["C", "2a", 0.0782, 0.3017, 0.7105], ["C", "2a", 0.094, 0.6767, 0.0406], ["C", "2a", 0.1602, 0.5926, 0.8726], ["C", "2a", 0.2033, 0.2502, 0.7842], ["C", "2a", 0.1882, 0.7452, 0.9623], ["C", "2a", 0.2277, 0.9344, 0.5452], ["C", "2a", 0.243, 0.3945, 0.8655], ["C", "2a", 0.2948, 0.1371, 0.5237], ["C", "2a", 0.3095, 0.784, 0.613], ["C", "2a", 0.4442, 0.1878, 0.5694], ["C", "2a", 0.4192, 0.2559, 0.1595], ["C", "2a", 0.4598, 0.8298, 0.6598], ["C", "2a", 0.4529, 0.1691, 0.2669], ["C", "2a", 0.4759, 0.5337, 0.3641], ["H", "2a", -0.0274, 0.6738, 0.0072], ["H", "2a", 0.0275, 0.2998, 0.1984], ["H", "2a", 0.0456, 0.1873, 0.6483], ["H", "2a", 0.102, 0.0405, 0.3403], ["H", "2a", 0.1113, 0.8934, 0.5097], ["H", "2a", 0.1107, 0.7972, 0.1023], ["H", "2a", 0.1286, 0.5081, 0.0688], ["H", "2a", 0.1586, 0.9177, 0.9374], ["H", "2a", 0.2322, 0.2579, 0.4719], ["H", "2a", 0.2702, 0.0981, 0.7794], ["H", "2a", 0.2568, 0.627, 0.6308], ["H", "2a", 0.3357, 0.3466, 0.9251], ["H", "2a", 0.3431, 0.1213, 0.2873], ["H", "2a", 0.3583, 0.8905, 0.0614], ["H", "2a", 0.3944, 0.6111, 0.0493], ["H", "2a", 0.4201, 0.8033, 0.9588], ["H", "2a", 0.4817, 0.5122, 0.7347], ["H", "2a", 0.4987, 0.344, 0.5533], ["O", "2a", 0.3208, 0.151, 0.099], ["O", "2a", 0.5039, 0.9222, 0.8636], ["N", "2a", 0.3527, 0.757, 0.0107], ["Cl", "2a", 0.2873, 0.5987, 0.3102]], "relaxed_in": "r²SCAN+rVV10", "starting_structure": "a measured one from the Crystallography Open Database"}, "values": {"refractive_index_at_long_wavelengths": 1.72, "electronic_permittivity": 2.97, "refractive_index_at_589_nm": 1.76, "refractive_index_at_589_nm_by_polarisation": {"at 33° from c": 1.62, "along b": 1.77, "at 43° from a": 1.87}, "birefringence_at_long_wavelengths": 0.223, "birefringence_at_589_nm": 0.246, "abbe_number": 29, "onset_of_direct_absorption_at_1_per_μm_eV": 5.25, "onset_above_band_gap_eV": 0.0, "onset_of_direct_absorption_at_10_per_μm_eV": 5.33, "direct_absorption_at_589_nm_per_μm": 0, "efficiency_of_an_ideal_solar_cell_0.5_μm_thick_by_direct_absorption_percent": 0.0}, "ground_state": {"method": "r²SCAN+rVV10", "program": "dft", "energy_above_hull_meV_per_atom": 165, "magnetic_order": "none"}, "notes_on_the_results": {"notes": ["Every transition is moved up by 0.91 eV, which makes the least direct gap 5.25 eV, as in HSE06. That is also its band gap.", "The transition across r²SCAN+rVV10's least direct gap, at a point near k = (0.1, 0, −0.43), is weak: its Kane energy 2|p|²/m is 0.39 eV, as a mean over polarisations. That is summed over the 2 transitions within about 0.03 eV of the lowest. The first transition at that point whose mean Kane energy is 1 eV or more lies 0.43 eV higher. But absorption is strong just above that gap, so the transition across the least direct gap doesn't describe the edge.", "The polarisations' onsets lie close together: their spread, from where one reaches 1 per μm to where all do, is 0.07 eV.", "Up to 12 eV, the mean ε₂, smoothed by 0.1 eV, has peaks of 6.8 at 6.1 eV and 1.2 at 7.7 eV.", "The remaining notes are on the crystal's structure and ground state.", "Its volume ends 8% smaller than in the measured structure from which it began. The calculation leaves out thermal and zero-point expansion."]}, "run_times": {"this_property": ["HSE06 single point with band energies (76 atoms, 8 k-points, bands at 5 k-points): 68 s on 16 vCPUs (Intel Xeon).", "r²SCAN+rVV10 single point with independent-particle optics (76 atoms, 24 k-points, 12-point k-mesh for the optics, 282 bands, k·p interpolation between the k-points): 57 s on 16 vCPUs (Intel Xeon).", "r²SCAN+rVV10 single point with independent-particle optics (76 atoms, 24 k-points, 1 k-point for the optics, 112 empty bands): 59 s on 16 vCPUs (Intel Xeon).", "Together these used 49 vCPU-minutes."]}}